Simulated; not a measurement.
{"formula": "Mn15Si26", "space_group": "I-42d", "property": "relaxed structure and ground state", "method": {"name": "vdW-DF3-opt2", "program": "VASP 6.6.1", "in_general": "The crystal is relaxed with density functional theory in VASP, a plane-wave PAW code, using vdW-DF3-opt2, a nonlocal van der Waals functional, with spin. DFT starts from a learned potential's guess (PET-MAD or PET-OMat) where that lies near the starting structure, and from the starting structure too where the guess goes far. A few collinear magnetic orders are tried wherever a moment survives, and the relaxation keeps the starting symmetry unless such an order lowers it. All this is at 0 K, for perfectly ordered crystals, without zero-point energy, spin–orbit coupling or a Hubbard U. VASP gives the energies, forces and stresses, and our own optimiser moves the atoms and the cell, with the stress corrected for the finite cutoff."}, "notes": ["This is the lowest state found from 11 collinear starts."], "values": {"volume_Å3_per_atom": 11.85, "density_g_per_cm3": 5.31, "formation_energy_eV_per_atom": -0.435, "band_gap_eV": 0.0, "magnetic_order": "none"}, "structure": {"cell": {"a": 5.472, "c": 64.905}, "sites": [["Mn", "4a", 0, 0, 0], ["Mn", "8c", 0, 0, 0.0662], ["Mn", "8c", 0, 0, 0.1336], ["Mn", "8c", 0, 0, 0.1988], ["Mn", "8c", 0, 0, 0.2673], ["Mn", "8c", 0, 0, 0.3318], ["Mn", "8c", 0, 0, 0.4011], ["Mn", "8c", 0, 0, 0.4652], ["Si", "8d", 0.346, 0.25, 0.125], ["Si", "16e", 0.155, 0.6975, 0.2197], ["Si", "16e", 0.1541, 0.2123, 0.8955], ["Si", "16e", 0.154, 0.7303, 0.4896], ["Si", "16e", 0.1636, 0.1688, 0.433], ["Si", "16e", 0.157, 0.1856, 0.1647], ["Si", "16e", 0.1598, 0.6761, 0.9512]], "relaxed_in": "vdW-DF3-opt2", "starting_structure": "a measured one from the Crystallography Open Database", "before_relaxation": {"space_group": "I-42d", "cell": {"a": 5.531, "c": 65.311}, "sites": [["Mn", "4a", 0, 0, 0], ["Mn", "8c", 0, 0, 0.0653], ["Mn", "8c", 0, 0, 0.133], ["Mn", "8c", 0, 0, 0.1996], ["Mn", "8c", 0, 0, 0.2669], ["Mn", "8c", 0, 0, 0.3326], ["Mn", "8c", 0, 0, 0.4013], ["Mn", "8c", 0, 0, 0.4644], ["Si", "8d", 0.3479, 0.25, 0.125], ["Si", "16e", 0.1485, 0.6811, 0.2189], ["Si", "16e", 0.1523, 0.2256, 0.8937], ["Si", "16e", 0.1555, 0.7161, 0.4881], ["Si", "16e", 0.1566, 0.1657, 0.432], ["Si", "16e", 0.1591, 0.1878, 0.1652], ["Si", "16e", 0.1642, 0.6833, 0.952]]}}, "measured": ["The calculation began from the structure of COD 2310427 (Knott et al., Acta Crystallographica, 1967)."], "notes_on_the_results": {"notes": ["Relaxed Mn₁₅Si₂₆: space group I-42d, 82 atoms in the primitive cell, 11.85 Å³ per atom, 5.31 g/cm³", "Neighbours: Mn1, Mn3, Mn5, Mn7 and Mn8 have 8 Si at 2.29 to 2.53 Å and 4 Mn at 2.94 to 2.96 Å. Mn2 has 10 Si (4 at 2.28 to 2.29 and 6 at 2.58 to 2.87 Å) and 4 Mn (2 at 2.90 and 2 at 2.92 Å). Mn4 and Mn6 have 8 Si at 2.27 to 2.58 Å and 4 Mn at 2.90 to 2.95 Å. Si1 has 4 Mn (2 at 2.33 and 2 at 2.40 Å) and 6 Si (2 at 2.68, 2 at 2.80 and 2 at 2.81 Å). Si2 has 5 Mn at 2.30 to 2.71 Å and 4 Si at 2.48 to 2.75 Å. Si3 has 5 Mn (4 at 2.31 to 2.49 and 1 at 2.87 Å) and 7 Si at 2.53 to 2.87 Å. Si4 has 4 Mn at 2.32 to 2.44 Å and 4 Si (1 at 2.60, 1 at 2.74 and 2 at 2.76 Å). Si5 and Si7 have 5 Mn at 2.27 to 2.58 Å and 5 Si at 2.43 to 2.74 Å. Si6 has 5 Mn at 2.29 to 2.58 Å and 7 Si at 2.44 to 2.93 Å.", "Formation energy: −0.435 eV per atom, from antiferromagnetic fcc Mn (space group Fm-3m, not its usual form) and Si (space group Fd-3m).", "Magnetism: no moments.", "Band gap (vdW-DF3-opt2): none, so it is a metal. Its Fermi level lies less than 0.1 eV below a gap of about 0.8 eV, with 2 holes between them for every 82 atoms. The density of states at the Fermi level, averaged over about 0.1 eV, is 0.48 per eV per atom."]}, "run_times": {"this_calculation": ["The learned potential PET-OMat, first guess at the structure, which DFT may not use (82 atoms): 13 s on 4 vCPUs (AMD EPYC).", "VASP, vdW-DF3-opt2 single point, 15 runs (82 atoms): from 21 min (49 k-points, light settings) to 9.9 h (49 k-points, spin-polarised, light settings) on 32 vCPUs, summing to 30 h.", "The learned potential PET-OMat, finite-difference Hessian to precondition DFT's relaxation, 2 runs (82 atoms): 20 to 32 s each on 4 vCPUs.", "VASP, vdW-DF3-opt2 relaxation, 2 runs (82 atoms, 49 k-points, spin-polarised, 4 steps): 3.1 to 3.2 h each on 32 vCPUs (AMD EPYC).", "VASP, vdW-DF3-opt2 single point with band energies (82 atoms, 49 k-points, bands at 35 k-points): 81 min on 32 vCPUs (AMD EPYC).", "Together these used 1203 vCPU-hours."]}}